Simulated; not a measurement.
{"formula": "YCoNiSi2", "space_group": "I-4m2", "property": "magnetocrystalline anisotropy and orbital moments", "method": {"name": "r²SCAN with spin–orbit coupling, in the projected form, by second variation, summed by tetrahedra", "program": "dft", "known_error": "On 20 ferromagnetic metals in our tests, given their measured structures and orders, it had the measured easy direction for 16 and the anisotropy constant within a factor of two for 10, but another order can reverse its sign. r²SCAN has no unique form for spins that can tilt. On 60 random magnets with small cells, in the DFT code but with smearing, older PAW data and coarser k-meshes, the spin–orbit part in its multicollinear form, which we trust less, differed from the projected form's by a median of 21%, and had the other sign for 6. In the projected form, second variation came within 10% of self-consistent runs for 56 of the 58 of those that had both."}, "notes": ["The anisotropy is for 0 K, and includes the dipolar energy. We haven't tested the orbital moments against measurements.", "The remaining notes are on the crystal's structure and ground state.", "r²SCAN can give a metal moments that are too large, or that the real one lacks, and can choose the wrong order."], "values": {"anisotropy_constant_MJ_per_m3": -0.24, "anisotropy_energy_meV_per_magnetic_atom": -0.11, "easy_plane_at_right_angles_to": "c", "direction_is_clear_of_the_k_point_error": true, "field_that_turns_it_out_of_the_plane_T": 3.0, "spin_magnetisation_T": 0.2, "orbital_moments_μB": {"spins along c": {"Y": 0.004, "Co": 0.043, "Ni": 0.016}, "spins along a": {"Y": 0.005, "Co": 0.039, "Ni": 0.006}}}, "structure": {"cell": {"a": 3.932, "c": 9.558}, "sites": [["Y", "2a", 0, 0, 0], ["Co", "2c", 0, 0.5, 0.25], ["Ni", "2d", 0, 0.5, 0.75], ["Si", "4e", 0, 0, 0.3715]], "relaxed_in": "r²SCAN", "starting_structure": "a calculated one from the Alexandria database"}, "ground_state": {"method": "r²SCAN", "program": "dft", "energy_above_hull_meV_per_atom": 0, "magnetic_order": "ferromagnetic"}, "notes_on_the_results": {"notes": ["Spin–orbit coupling is added to the collinear state by second variation. In r²SCAN the spin moments within atomic spheres are Co 1.07, Ni 0.29 μB.", "The spins lie in the plane at right angles to c. Along c they cost 0.111 meV per magnetic atom more, so K = −0.242 MJ/m³, to within about 0.004 from the k-points and how they are summed.", "In meV per magnetic atom, the energy along a less that along c is made of −0.111 from spin–orbit coupling in second variation with smearing, +0.003 from removing the smearing and −0.004 from the dipolar fields between the atoms (without a sample's shape). Half the change in each element's spin–orbit energy is Y −0.014, Co −0.036, Ni −0.064, Si +0.005. That splits what two elements cause together equally between them, and would add up to the first part if second order were exact.", "Orbital moments are means over a site's atoms, projected on orthogonalised (Löwdin) atomic orbitals, in second variation, and positive where parallel to the atom's spin.", "As a magnet it has no easy axis, and so no magnetic hardness.", "The dipolar part is summed over the spin density of the run without spin–orbit coupling. It leaves out each atom's field on itself, taking an atom to be all the points that lie nearest to it.", "In its projected form, r²SCAN sees the spin density only along the direction that is being tested, so a tilt of the spins away from that direction has no exchange field.", "The finest k-mesh has 4,096 points. The directions' energies are summed on it by tetrahedra, which have no smearing but converge more slowly with the k-mesh. The density, the spin and orbital moments and the elements' shares have a Gaussian smearing of 0.1 eV. The PAW data and the cutoff, of 561 eV, are the defaults of the DFT code."]}, "run_times": {"this_property": ["r²SCAN single point (5 atoms, 512 k-points, spin-polarised): 20 s on 4 vCPUs (Intel Xeon).", "NumPy and SciPy, dipolar sum over the spin density: 2 s on 4 vCPUs (Intel Xeon).", "r²SCAN single point with force-theorem magnetic anisotropy, continued from the converged state, 2 runs (5 atoms, 512 k-points, spin-polarised): 42 s and 2.1 min (4,096-point k-mesh for the non-self-consistent bands) on 4 vCPUs (Intel Xeon).", "Together these used 13 vCPU-minutes."]}}